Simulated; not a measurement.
{"formula": "Sc2TiCu", "space_group": "P4/mmm", "property": "electric field gradients and quadrupole couplings", "method": {"name": "r²SCAN", "program": "dft", "known_error": "In our tests on 74 crystals, none a known magnet or with a U, 83 quadrupole couplings lay typically 10% from the measured ones, but small ones can be far off, and in four salts with nearly degenerate d orbitals Fe's Mössbauer splittings were mostly 1.6 to 3 times too large."}, "notes": ["The gradients are for atoms at rest. Vzz is the tensor's principal value of largest size. A coupling is the size of eQVzz/h, for the isotope's tabulated quadrupole moment Q (Stone, IAEA, INDC(NDS)-0833, 2021).", "The gradients are those of the magnetic state, whose order, uneven filling of the orbitals or slight distortion can give a site a gradient or an asymmetry that the structure's symmetry forbids. Where it makes a site's atoms differ, the largest is given. An NQR line leaves out the hyperfine field of that order, which would split it.", "The remaining notes are on the crystal's structure and ground state.", "r²SCAN can give a metal moments that are too large, or that the real one lacks, and can choose the wrong order."], "caution": "Some of these results are doubtful; see the notes after them.", "values": {"sites": {"Sc": {"Vzz_1e21_V_per_m2": -0.8, "asymmetry": 0.0, "isotope": "45Sc", "quadrupole_coupling_size_MHz": 4.26, "highest_NQR_line_MHz": 0.913}, "Ti": {"Vzz_1e21_V_per_m2": -0.67, "asymmetry": 0.0, "isotope": "49Ti", "quadrupole_coupling_size_MHz": 3.97, "highest_NQR_line_MHz": 0.851}, "Cu": {"Vzz_1e21_V_per_m2": -1.81, "asymmetry": 0.0, "Vzz_axis": "along c", "isotope": "63Cu", "quadrupole_coupling_size_MHz": 9.65, "highest_NQR_line_MHz": 4.83}}}, "structure": {"cell": {"a": 3.162, "c": 7.662}, "sites": [["Sc", "2g", 0, 0, 0.2789], ["Ti", "1c", 0.5, 0.5, 0], ["Cu", "1d", 0.5, 0.5, 0.5]], "relaxed_in": "r²SCAN", "starting_structure": "a calculated one from the Alexandria database"}, "ground_state": {"method": "r²SCAN", "program": "dft", "energy_above_hull_meV_per_atom": 98, "magnetic_order": "antiferromagnetic"}, "notes_on_the_results": {"notes": ["By Löwdin's projections, Cu's d orbitals hold 9.70 electrons, and dxy + dx²−y² − (dxz + dyz)/2 − dz² is 0.00, with z along the axis of Vzz. These counts move charge from anions to cations, so they compare only between sites with like neighbours, and to about 0.03 electron. A positive imbalance makes Vzz more positive, but uneven p orbitals, which aren't counted, often outweigh it.", "At Sc and Ti, a coarser mesh of k-points may change the gradient by up to a quarter, or by 0.04 × 10²¹ V/m² where it is small."]}, "run_times": {"this_property": ["r²SCAN single point with electric field gradients, 2 runs (8 atoms, spin-polarised): 19 s (1,210 k-points) and 25 s (2,592 k-points) on 16 vCPUs.", "r²SCAN single point (8 atoms, 576 k-points, spin-polarised): 67 s on 4 vCPUs (Intel Xeon).", "Together these used 16 vCPU-minutes."]}}